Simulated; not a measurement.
{"formula": "CaSb2O6", "space_group": "P-31m", "property": "point defect", "of": {"defect": "Ca on Sb's site"}, "method": {"name": "r²SCAN supercell at one k-point, searched from several starting structures in PBEsol, corrected for its size, and set against HSE06's band edges", "program": "VASP 6.6.1, with our DFT code for the band edges and the permittivity, and pydefect 0.10.1 for the correction", "known_error": "This sort of defect wasn't checked systematically, but donors' levels deeper than 0.1 eV were 0.4 eV from measured ones on average, and anion vacancies' 0.6 eV, and localised holes were up to 0.8 eV too deep; formation energies were 0.5 eV off for Schottky and Frenkel pairs, nearly all in halides, and a like calculation of neutral oxygen vacancies was 0.8 eV off."}, "notes": ["Charges from +3 to −3 were calculated, in a supercell of 72 atoms whose images lie 10.1 Å apart. There, at one mean-value k-point, away from Γ, VASP relaxed 30 defect structures with PBEsol, and then, with r²SCAN, the best at each charge that the defect held. A relaxation stops, often at its first step in the second functional, once it is predicted to gain under 4 meV more in the first or 8 meV in the second, and that gain is counted. One that runs out of steps may have up to 50 meV left. The size correction (after Kumagai and Oba) uses a static permittivity of 7.1 to 9.8 by axis.", "O₂ is taken as no richer than at 1000 K and 1 bar, and all else is at 0 K.", "The remaining notes are on the crystal's structure and ground state.", "The gap in r²SCAN is typically 20 to 30% too narrow, by our tests."], "caution": "Some of these results are doubtful; see the notes after them.", "values": {"host_band_gap_eV": 4.78, "stable_charges": null, "transition_levels": [{"charges": "-1/-2", "above_valence_band_eV": null, "below_conduction_band_eV": null}, {"charges": "-2/-3", "above_valence_band_eV": 3.32, "below_conduction_band_eV": 1.46, "kind": "hole localised at the defect"}], "formation_energy_with_fermi_level_at_valence_band_top_eV": {"-1": null, "-2": 11.74, "-3": 15.06}, "formation_energy_with_fermi_level_in_mid_gap_eV": 6.96, "growth_for_these_energies": {"favours_the_defect": "most", "chemical_potentials_from_elements_at_0_K_eV": {"Ca": -6.22, "Sb": -2.9}, "in_equilibrium_with": ["O₂ gas at 1000 K and 1 bar", "solid Ca₂Sb₂O₇ from the Materials Project"]}, "opposite_growth": {"chemical_potentials_from_elements_at_0_K_eV": {"Ca": -5.71, "Sb": -0.57}, "in_equilibrium_with": ["solid SbO₂ from the Materials Project"], "adds_to_formation_energy_eV": 1.82}, "unpaired_electrons": {"-2": 1, "-3": 0}, "capture_of_a_carrier": {"charge_before": -2, "captures": "electron", "zero_phonon_line_eV": 1.46, "relaxation_energy_eV": 1.1, "mean_phonon_energy_meV": 52, "huang_rhys_factor": 21.0, "classical_barrier_to_nonradiative_capture_eV": 0.03, "emission_peak_if_radiative_eV": null, "emission_width_at_300_K_eV": null}}, "structure": {"cell": {"a": 5.257, "c": 5.032}, "sites": [["Ca", "1a", 0, 0, 0], ["Sb", "2d", "1/3", "2/3", 0.5], ["O", "6k", 0.3682, 0, 0.2832]], "relaxed_in": "r²SCAN", "starting_structure": "a measured one from the Crystallography Open Database"}, "ground_state": {"method": "r²SCAN", "program": "our DFT code", "energy_above_hull_meV_per_atom": 0, "magnetic_order": "none"}, "notes_on_the_results": {"notes": ["Aligned by the mean electrostatic potential, HSE06's valence-band top lies 0.86 eV below r²SCAN's, and its conduction-band bottom 0.32 eV above r²SCAN's, whose gap is 3.59 eV with the supercell's settings. These values leave out spin–orbit coupling, which hardly changes the ground state's gap. Unless it is said below, a deep level stays put while those edges move, so its depth changes by that edge's shift.", "The level (−1/−2) isn't given: a further hole may well be held like the one before it, but this method can't show how deeply. At the level (−2/−3) the hole is localised on a single O (one with 2 Ca and 1 Sb neighbours). Its energy is taken from the orbital that it empties, in the distorted cell with that orbital filled, since r²SCAN would spread it out, and moves with the valence-band top from r²SCAN to HSE06.", "At a charge of −3, it has 6 O at 2.25 Å, where Sb had 6 O at 1.99 Å. At a charge of 0, with three unpaired electrons and 84% of the atoms' spin on six O, it has 6 O at 2.23 Å, where Sb had 6 O at 1.99 Å. At a charge of +1, with four unpaired electrons and 74% of the atoms' spin on five O, it has 6 O at 2.19 to 2.30 Å, where Sb had 6 O at 1.99 Å. At a charge of +3, with six unpaired electrons and 76% of the atoms' spin on six O, it has 6 O at 2.27 to 2.30 Å, where Sb had 6 O at 1.99 Å. At a charge of −2 the defect has the localised hole. 81% of its orbital is on one O. The O's bond to Sb, of 1.91 Å, lengthens by 0.11 Å, and its 2 bonds to Ca, of 2.21 to 2.25 Å, lengthen by between 0.08 and 0.16 Å.", "At a charge of −2 the defect can capture an electron from the conduction-band bottom, which frees 1.46 eV. The atoms then move, by 2.6 amu^½ Å in mass-weighted distance, and give 1.10 eV to phonons, so the emission peaks at 0.37 eV. Of that relaxation, 0.35 eV is the correction for the cell's size, mostly for the ions' polarisation beyond it. The motion and its forces are only those within the cell. By the forces that set off that motion, the phonons' mean energy is 52 meV, and so the Huang–Rhys factor is 21. That makes the band 0.56 eV wide at half its height in the cold, and 0.64 eV at 300 K. The two states' parabolas cross 0.03 eV up, which is the classical barrier to capture without light. Any error in HSE06's gap passes into these energies. Stiff modes rule the phonons' mean energy, so the Huang–Rhys factor is a lower bound. By these energies so much of what the capture frees goes to phonons that it would hardly give light, so its peak and width are only for information. In our tests in GaN, this method's emission peaks were 0.15 to 0.9 eV too low.", "These further numbers aren't settled. States at a charge of +2 and −1 aren't counted, since this method can't put a further, loosely held hole on the same footing as the trapped first one. If they are counted, then by r²SCAN's own states, at +3, +2, +1, 0, −1, −2 and −3, without the trapped one, (+3/+2) lies 0.12 eV above the valence-band top, (+2/+1) lies 0.66 eV above the valence-band top, (0/−1) lies 1.70 eV above the valence-band top and (−1/−2) lies 2.27 eV above the valence-band top.", "At a charge of +3, but for the move of the valence-band top to HSE06's, holes are bound hardly more deeply than in the perfect crystal, if at all, and may lie on the host. So that charge isn't counted. At a charge of +1, but for the move of the valence-band top to HSE06's, holes are bound hardly more deeply than in the perfect crystal, if at all, and may lie on the host. So that charge isn't counted. By this method a hole also traps itself in the perfect crystal, by 0.76 eV, so no more than the rest of its depth binds it to the defect. Whether a charge more positive than −1 is stable isn't known, since that turns on an energy that this method can't give.", "These numbers aren't settled, and are only for information. The charges that came out stable are +3, +1, 0, −2 and −3. With the Fermi level at the valence-band top, the formation energy came out at 6.13 eV at a charge of +3, 6.91 eV at +1, 8.08 eV at 0 and 11.49 eV or less at −1. A bound isn't a run's energy, but that of the next charge with a weakly bound carrier added. Counted from the valence-band top, the runs put the level (+3/+1) at 0.39 eV, the level (+1/0) at 1.18 eV and the level (0/−2) at 1.83 eV.", "The size correction reaches 2.7 eV, so the energy at a charge of −3 is less sure. Each charge's spin was chosen at a k-point that splits degenerate levels, and in PBEsol unless another came close there, so a higher one may be the true one. Only the nearest neighbours are listed, so longer bonds may be left out. HSE06 often makes so wide a gap too narrow, by a few tenths of an eV or, in the widest, by over 2 eV, so levels may lie further from one edge or both than is given, and one just inside the true gap may be missed. The edges' error also passes into the formation energies of charged states, and of those with a shallow or localised carrier."]}, "run_times": {"this_property": ["Our DFT code, r²SCAN single point (9 atoms, 96 k-points): 4 s on 4 vCPUs (AMD EPYC).", "Our DFT code, HSE06 single point with band energies (9 atoms, 4×4×4 k-mesh, bands at 2 k-points): 21 s on 16 vCPUs (AMD EPYC).", "Our DFT code, r²SCAN single point with band energies (9 atoms, 150 k-points, bands at 4 k-points): 7 s on 4 vCPUs (AMD EPYC).", "Our DFT code, r²SCAN DFPT Γ-point phonons, permittivity and Born charges with their ground state (9 atoms, 96 k-points, further k-points of its own for the field's response): 13 s on 16 vCPUs (AMD EPYC).", "pydefect, finite-size charge corrections, 40 runs: 2 to 4 s each on 4 vCPUs, summing to 92 s.", "Its runs, timed or not, include those on the perfect crystal, and any on an element, but not those behind its hull of competing phases."]}}